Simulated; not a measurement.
{"formula": "Bi2I4O13", "space_group": "P2_12_12_1", "property": "relaxed structure and ground state", "method": {"name": "BLYP", "program": "dft", "in_general": "The crystal is relaxed with density functional theory in a plane-wave PAW code, using BLYP, a GGA functional, with spin. DFT starts from a learned potential's guess (PET-MAD or PET-OMat) where that lies near the starting structure, and from the starting structure too where the guess goes far. A few collinear magnetic orders are tried wherever a moment survives, and the relaxation keeps the starting symmetry unless such an order lowers it. All this is at 0 K, for perfectly ordered crystals, without zero-point energy, spin–orbit coupling, a Hubbard U or long-range dispersion forces.", "caveats": ["Spin–orbit coupling, which is left out, may narrow this gap. In our tests on 266 insulators with bismuth, pooled over methods from PBE and r²SCAN to hybrids and G₀W₀, it took 0.45 eV off the gap in the median, and up to 1.7."]}, "structure": {"cell": {"a": 6.151, "b": 12.784, "c": 17.485}, "sites": [["Bi", "4a", 0.1956, 0.1496, 0.1722], ["Bi", "4a", 0.2245, 0.5183, 0.205], ["I", "4a", 0.0465, 0.1378, 0.9693], ["I", "4a", 0.1003, 0.5482, 0.9223], ["I", "4a", 0.1688, 0.8324, 0.2411], ["I", "4a", 0.2458, 0.8321, 0.9029], ["O", "4a", 0.0254, 0.0726, 0.3938], ["O", "4a", 0.0565, 0.5087, 0.56], ["O", "4a", 0.0433, 0.63, 0.4264], ["O", "4a", 0.0571, 0.1692, 0.5636], ["O", "4a", 0.0728, 0.5305, 0.8164], ["O", "4a", 0.1085, 0.9498, 0.555], ["O", "4a", 0.0912, 0.335, 0.2002], ["O", "4a", 0.1012, 0.8493, 0.81], ["O", "4a", 0.1062, 0.2908, 0.385], ["O", "4a", 0.0755, 0.987, 0.2228], ["O", "4a", 0.1308, 0.1473, 0.8165], ["O", "4a", 0.1272, 0.6715, 0.2639], ["O", "4a", 0.1804, 0.722, 0.5596]], "relaxed_in": "BLYP", "starting_structure": "a measured one from the Crystallography Open Database", "before_relaxation": {"space_group": "P2_12_12_1", "cell": {"a": 5.683, "b": 12.394, "c": 16.849}, "sites": [["Bi", "4a", 0.216, 0.1559, 0.175], ["Bi", "4a", 0.2277, 0.5123, 0.2027], ["I", "4a", 0.0604, 0.1405, 0.97], ["I", "4a", 0.1202, 0.547, 0.9276], ["I", "4a", 0.1887, 0.8279, 0.2353], ["I", "4a", 0.236, 0.8325, 0.9115], ["O", "4a", 0.0286, 0.0683, 0.3987], ["O", "4a", 0.0369, 0.5066, 0.5579], ["O", "4a", 0.0416, 0.632, 0.4238], ["O", "4a", 0.0634, 0.1642, 0.5576], ["O", "4a", 0.0818, 0.537, 0.8196], ["O", "4a", 0.0861, 0.9418, 0.5498], ["O", "4a", 0.0867, 0.3312, 0.2025], ["O", "4a", 0.0867, 0.8439, 0.8164], ["O", "4a", 0.0963, 0.2881, 0.3918], ["O", "4a", 0.0968, 0.9816, 0.2249], ["O", "4a", 0.1012, 0.1552, 0.8149], ["O", "4a", 0.1296, 0.6646, 0.2623], ["O", "4a", 0.1964, 0.7158, 0.5593]]}}, "values": {"volume_Å3_per_atom": 18.09, "density_g_per_cm3": 5.48, "formation_energy_eV_per_atom": -0.493, "band_gap_eV": 3.17, "least_direct_gap_eV": 3.17, "magnetic_order": "none"}, "measured": ["Measured at 163 K: a = 5.683 Å, b = 12.394 Å and c = 16.849 Å (Cao et al., Inorganic Chemistry, 2011; COD 4327180). The relaxed volume is 15.9% larger. In the measured cell, the relaxed fractional coordinates put every atom within 0.20 Å of its measured place."], "notes_on_the_results": {"notes": ["Relaxed Bi₂I₄O₁₃: space group P2_12_12_1, 76 atoms in the primitive cell, 18.09 Å³ per atom, 5.48 g/cm³", "Neighbours: Bi1 has 7 O at 2.28 to 2.71 Å. Bi2 has 7 O (5 at 2.27 to 2.48 and 2 at 2.88 to 2.89 Å) [1 more O at 3.30 Å]. I1, I2 and I4 have 3 O at 1.83 to 1.91 Å [IO₃ trigonal pyramid]. I3 has 4 O at 1.82 to 2.11 Å. O1, O3 and O5 have 1 I at 1.87 to 1.91 Å and 1 Bi at 2.28 to 2.41 Å (I–O–Bi 122 to 142°). O2, O6 and O13 have 1 I at 1.83 to 1.84 Å and 1 Bi at 2.67 to 2.89 Å (I–O–Bi 118 to 141°). O4, O9 and O11 have 1 I at 1.82 to 1.84 Å. O7, O10 and O12 have 1 I at 1.90 to 2.11 Å and 2 Bi at 2.27 to 2.50 Å. O8 has 1 I at 1.87 Å and 2 Bi at 2.71 and 2.88 Å. The shortest Bi–Bi distance is 3.76 Å.", "Formation energy: −0.493 eV per atom, from rhombohedral Bi (space group R-3m), solid I₂ (space group Cmce) and O₂ molecules.", "Magnetism: no moments survive from a start with parallel spins.", "Band gap (BLYP): 3.17 eV, direct, at Γ. Spin–orbit coupling, which is left out, may narrow this gap. In our tests on 266 insulators with bismuth, pooled over methods from PBE and r²SCAN to hybrids and G₀W₀, it took 0.45 eV off the gap in the median, and up to 1.7."]}, "run_times": {"this_calculation": ["The learned potential PET-MAD, first guess at the structure, which DFT may not use (76 atoms): 23 s on 4 vCPUs (AMD EPYC).", "BLYP single point (76 atoms, 8 k-points, spin-polarised): 33 s on 16 vCPUs (AMD EPYC).", "BLYP relaxation, 3 runs (76 atoms): from 47 s (8 k-points, 2 steps) to 81 s (8 k-points, 12 steps) on 16 vCPUs (AMD EPYC), summing to 3.4 min.", "BLYP single point with band energies, 3 runs (76 atoms, 8 k-points): from 55 s (bands at 11 k-points) to 81 s (bands at 18 k-points) on 16 vCPUs (AMD EPYC), summing to 3.2 min.", "Together these used 1.9 vCPU-hours."]}}